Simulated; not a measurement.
{"formula": "Nb2Cr4Si5", "space_group": "Ibam", "property": "a calculation that gave no result", "of": {"calculation": "the Raman spectrum"}, "method": {"name": "the Raman spectrum, for the crystal as relaxed in r²SCAN", "program": "dft"}, "notes": ["The remaining notes are on the crystal's structure and ground state.", "r²SCAN can give a metal moments that are too large, or that the real one lacks, and can choose the wrong order."], "caution": "The crystal's structure or ground state is in some doubt; see the notes after the results.", "structure": {"cell": {"a": 7.502, "b": 15.818, "c": 4.86}, "sites": [["Nb", "8j", 0.1211, 0.1423, 0], ["Cr", "8g", 0, 0.3085, 0.25], ["Cr", "8j", 0.2445, 0.4388, 0], ["Si", "4a", 0, 0, 0.25], ["Si", "8j", 0.0786, 0.564, 0], ["Si", "8j", 0.2065, 0.7876, 0]], "relaxed_in": "r²SCAN", "starting_structure": "a calculated one from the Materials Project"}, "ground_state": {"method": "r²SCAN", "program": "dft", "energy_above_hull_meV_per_atom": 0, "magnetic_order": "antiferromagnetic"}, "notes_on_the_results": {"notes": ["It was stopped before it finished.", "The remaining notes are on the crystal's structure and ground state.", "In its magnetic order, a distortion strains the crystal by up to 0.2% and shifts atoms by up to 0.04 Å, which is averaged out in the structure that is given."]}, "run_times": {"this_calculation": ["r²SCAN finite-difference Γ-point phonons with their ground state, unfinished (22 atoms, 360 k-points, spin-polarised): 16 h on 16 vCPUs (Intel Xeon)."]}}